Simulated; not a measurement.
{"formula": "AgZn2GaSe4", "space_group": "I-42m", "property": "surface energy and band edges", "of": {"face": "(1 0 1)", "termination": "half a plane of Ag, with Se at 0.70 Å beneath it as cut"}, "method": {"name": "r²SCAN on a slab, with HSE06 for the band edges that are marked so", "program": "dft", "known_error": "In our tests on ten faces, ionisation energies were on average 0.4 eV off in HSE06 and 0.8 in r²SCAN, and up to 1.1 and 1.7 too low (MgO), and seven faces' affinities 0.3 and 0.4 eV off on average, and up to 0.9 and 1.2; the surface energy is untested."}, "notes": ["The cut leaves half of one plane on each side, and a face that ends in a whole plane can have very different values.", "The cut breaks 5.4 Ag–Se (2.62 Å) and 5.4 Zn–Se (2.47 Å) bonds per nm², for the two new faces together.", "The slab is bare and stoichiometric. A learned potential (PET-OMat) chose its cut and starting positions, from which r²SCAN relaxed it, with its middle held. A reconstruction may have been missed.", "The remaining notes are on the crystal's structure and ground state.", "r²SCAN puts Cu's and Ag's filled d levels too high, so such a compound's gap is typically 0.6 to 1.1 eV too narrow, and can close."], "caution": "The crystal's structure or ground state is in some doubt; see the notes after the results.", "values": {"surface_energy_J_per_m2": 0.46, "ionisation_energy_eV": 5.69, "electron_affinity_eV": 4.42, "ionisation_energy_hse06_eV": 6.05, "electron_affinity_hse06_eV": 4.21, "gap_at_face_eV": 1.27, "tensile_surface_stress_averaged_over_directions_N_per_m": -0.1, "outer_atoms_move_out_from_slab_middle_A": {"Ag": -0.83}}, "structure": {"cell": {"a": 5.823, "c": 11.212}, "sites": [["Ag", "2a", 0, 0, 0], ["Zn", "4d", 0, 0.5, 0.25], ["Ga", "2b", 0, 0, 0.5], ["Se", "8i", 0.2346, 0.2346, 0.3707]], "relaxed_in": "r²SCAN", "starting_structure": "a calculated one from the Materials Project", "slab": {"atoms": 64, "thickness_A": 20.7, "surface_cell": {"a": 5.82, "b": 12.63, "gamma": 90.0}}}, "ground_state": {"method": "r²SCAN", "program": "dft", "energy_above_hull_meV_per_atom": 9, "magnetic_order": "none"}, "notes_on_the_results": {"notes": ["The remaining notes are on the crystal's structure and ground state.", "Learned potentials relaxed some other structures of this formula and put them higher, and DFT didn't calculate them, so one may still be lower."]}, "run_times": {"this_property": ["The learned potential PET-OMat, first guess at the structure, which DFT may not use (8 atoms): 10 s on 4 vCPUs (AMD EPYC).", "The learned potential PET-OMat, screening and relaxations of candidate slabs, 3 runs (at most 128 atoms): from 47 s (1 face) to 3.9 min (13 faces) on 16 vCPUs (AMD EPYC), summing to 5.5 min.", "r²SCAN single point, 4 runs (cell with vacuum): from 22 s (40 atoms, 9 k-points) to 69 s (64 atoms, 8 k-points) on 16 vCPUs (AMD EPYC), summing to 2.6 min.", "r²SCAN single point, 9 runs: from 7 s (8 atoms, 54 k-points) to 1.7 min (48 atoms, 3 k-points, cell with vacuum) on 4 vCPUs, summing to 7.0 min.", "r²SCAN relaxation in a fixed cell, 6 runs (cell with vacuum): from 14 s (32 atoms, 9 k-points, 2 steps) to 90 s (64 atoms, 6 k-points, 6 steps) on 16 vCPUs (AMD EPYC), summing to 3.7 min.", "r²SCAN single point with band energies, 3 runs (cell with vacuum): from 45 s (40 atoms, 9 k-points, bands at 13 k-points) to 3.3 min (64 atoms, 8 k-points, bands at 18 k-points) on 16 vCPUs (AMD EPYC), summing to 4.9 min.", "r²SCAN single point with band energies (8 atoms, 75 k-points, bands at 1 k-point): 10 s on 4 vCPUs (AMD EPYC).", "HSE06 single point (8 atoms, 75 k-points): 17 s on 16 vCPUs (AMD EPYC).", "HSE06 single point, 2 runs (24 atoms, cell with vacuum): 4.5 min (4 k-points) and 4.6 min (9 k-points) on 16 vCPUs (AMD EPYC).", "HSE06 single point (48 atoms, 3 k-points, cell with vacuum): 15 min on 32 vCPUs (AMD EPYC).", "Together these used 15 vCPU-hours.", "These runs were for 3 cuts of its faces together."]}}